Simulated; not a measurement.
{"film": "amorphous In–Ga–Zn oxide (In:Ga:Zn = 2:2:1)", "defect": "one added H", "method": "Plane-wave PAW DFT in VASP 6.6.1, with the potentials In_d, Ga_d_GW, Zn, O and H, at 450 eV, in a periodic amorphous cell of about 72 metal atoms, made self-consistent at the one k-point (¼, ¼, ¼). Each run begins with a rough one in PBEsol, which in a charged cell gives a BRMIX warning, as it starts from neutral atoms. Every run is a single point at a structure that r²SCAN relaxed in our DFT code, in a cell that a learned potential had quenched. A defect's structure is a minimum from a search about one site. It needn't be the lowest there, nor its charge the stable one. The cell has one defect for about 100 O, and a uniform background cancels any charge. Its O are matched to the perfect film's by the least movement, which also names any vacant site, and a distance from the defect is from the nearest of that site and its H. r²SCAN and LAK are meta-GGAs, and HSE06 is a screened hybrid. A quadrupole coupling, as NMR sees it, is C_Q = eQV_zz/h, where V_zz is the largest principal value in size of the electric field gradient at the nucleus, with the atoms at rest and no spin. η is that tensor's asymmetry, from 0 to 1, and near 1 the sign of C_Q means little. Q is 2.85783 for ²H, −25.58 for ¹⁷O, 772 for ¹¹⁵In, 107 for ⁷¹Ga and 122 for ⁶⁷Zn, in mb (Pyykkö, Mol. Phys. 116, 1328, 2018), the last good to 8%. The cores are frozen, so their polarisation is left out. The atoms described are any H, any hydroxyl's O, the nearest metal to any H on metal and, where electrons are trapped, the nearby metal or pair of metals whose spheres gain most s electrons in r²SCAN. Beside an H, those must also match the metals that hold the electrons in our DFT code. If that leaves no O or no metal, the most changed one is added, which is that within 4 Å whose 1s level the defect moves most, up or down. In, Ga and Zn count as bonded to O within 2.65, 2.35 and 2.5 Å, and to H within 2.45, 2.2 and 2.25, and H to O within 1.3.", "film's_making": "The film is modelled by 8 cubic, periodic and stoichiometric cells of 168 atoms, with no surface and no hydrogen of their own. A learned potential cooled each from a melt, at 10 K/ps from 1,900 to 700 K, at no pressure. r²SCAN relaxed the cells to zero pressure, though a cube keeps a shear stress of about 1 GPa, and aged them: it put a vacancy (neutral, and +2) or a proton at each O, or a hydride beside each metal atom, relaxed, undid that and relaxed again, and kept any form that was over 0.04 eV lower with no O–O or metal–metal bond. A wider search can still find lower ones. A sputtered or ALD film isn't made so, and its structure may differ.", "known_errors": "Against PySCF's r²SCAN with all electrons in 11 small molecules, the gradients at In, Ga and Zn were on average 10 to 12% too small with the usual potentials, and 2 to 4% with semicore ones, which free the next s and p shells. With either they were about 4% too small at O, and 3% too large at H. In four cells of amorphous InGaZnO₄, semicore potentials raised In's by 10%, Ga's by 9% and Zn's by 4%. No value here is corrected for that. In five defects' cells with the usual potentials, a cutoff of 600 eV or four k-points moved an element's in r²SCAN by under 1% on average. No larger cell was tried, and no second code has repeated a film.", "lab_check": "Against seven measured couplings of Zn, Ga and O in crystalline oxides and hydroxides, r²SCAN's median miss was 20%, which misses our bar of 15%, LAK's 20% and HSE06's 18%. r²SCAN's were 20 to 26% too small at three Ga, 43% at the one Zn, and up to 17% too large at three O. With semicore potentials, which we tried afterwards, its median miss was 18%. We found none at In or H, or in a film.", "series": "Quadrupole couplings: added H atoms in amorphous In–Ga–Zn oxide (In:Ga:Zn = 2:2:1)", "cell": {"name": "cell 7, site 144", "atoms_with_no_defect": "In28 Ga28 Zn14 O98", "side_Å": 12.85, "film's_density_g/cm³": 5.88}, "charge": "+1", "hydrogen_is": "a hydroxyl", "atoms_within_4_Å_of_the_defect_or_described_below,_by_their_numbers_in_this_cell,_xyz_in_Å": "H 168: 0.00 0.00 0.00; O 130: 0.78 0.19 0.66; O 116: -0.96 -0.33 -1.03; Ga 46: -0.44 -2.22 -0.95; Ga 55: 0.62 -0.28 2.45; In 18: 1.96 1.61 -0.33; Ga 30: -2.64 -0.63 -0.10; O 107: -2.46 0.88 1.01; O 141: 1.07 -1.59 -2.20; O 166: -1.92 -2.27 0.34; O 76: 0.16 2.85 -1.03; In 26: -1.72 2.60 0.08; In 2: -0.44 -0.47 -3.17; O 75: -0.30 -1.78 2.75; O 136: 2.20 1.49 -2.32; O 160: -0.10 1.18 3.34; O 144: 2.53 2.17 1.69; O 92: -1.44 -2.44 -2.55; O 91: 0.22 -3.81 -0.44; O 74: 2.40 -0.58 2.98; O 152: -0.37 3.62 1.44; O 123: 3.92 0.18 -0.28", "about_this_form": ["The perfect film here is a lower form of the cell, to which the search for this defect led."], "nuclei": [{"nucleus": "²H of atom 168", "is": "a hydroxyl's H", "neighbours_(and_how_many_O_each_metal_has)": "nearest O at 1.034 and 1.44 Å; its O has Ga at 1.86 Å (4 O), In at 2.09 Å (6 O)", "C_Q_MHz": {"r²SCAN": 0.125, "LAK": 0.12, "HSE06": 0.124}, "η": {"r²SCAN": 0.13, "LAK": 0.14, "HSE06": 0.14}}, {"nucleus": "¹⁷O of atom 130", "is": "a hydroxyl's O", "neighbours_(and_how_many_O_each_metal_has)": "Ga at 1.86 Å (4 O), In at 2.09 Å (6 O); H at 1.034 Å", "from_the_defect_Å": 1.03, "in_the_perfect_film": "Ga at 1.85 Å (4 O), Ga at 1.99 Å (6 O), In at 2.07 Å (6 O)", "moved_from_there_Å": 0.8, "in_the_perfect_film_in_r²SCAN": {"C_Q_MHz": 6.21, "η": 0.12}, "C_Q_MHz": {"r²SCAN": 5.87, "LAK": 5.59, "HSE06": 6.09}, "η": {"r²SCAN": 0.29, "LAK": 0.33, "HSE06": 0.28}}, {"nucleus": "¹¹⁵In of atom 26", "is": "the most changed metal within 4 Å", "neighbours": "O at 2.09, 2.14, 2.17, 2.20 and 2.39 Å; nearest metal Ga at 3.08 Å", "from_the_defect_Å": 3.12, "in_the_perfect_film": "O at 2.08, 2.08, 2.14, 2.25 and 2.28 Å; nearest metal Ga at 3.01 Å", "moved_from_there_Å": 0.58, "in_the_perfect_film_in_r²SCAN": {"C_Q_MHz": -275, "η": 0.72}, "C_Q_MHz": {"r²SCAN": 270, "LAK": 266, "HSE06": 282}, "η": {"r²SCAN": 0.55, "LAK": 0.54, "HSE06": 0.56}}], "other_atoms_within_4_Å": {"columns": "the atom (and its neighbours), its distance from the defect in Å, C_Q in MHz in the perfect film in r²SCAN, the same here in r²SCAN, LAK and HSE06, and η here in r²SCAN", "rows": ["O 116 (InGa2, was In2Ga2) 1.44 3.27 2.16 2.04 2.26 0.20", "Ga 46 (5 O, was 6 O) 2.45 -12.7 -27.0 -27.2 -28.3 0.61", "Ga 55 (4 O) 2.54 10.4 -11.7 -11.7 -12.5 0.38", "In 18 (6 O) 2.55 -440 -343 -342 -364 0.32", "Ga 30 (5 O) 2.71 16.5 13.9 14.1 14.3 0.72", "O 107 (InGa2) 2.80 4.92 5.07 4.74 5.31 0.53", "O 141 (InGa2, was In2Ga2) 2.91 -3.87 5.10 4.72 5.34 0.88", "O 166 (Ga3) 2.99 4.92 4.79 4.48 4.96 0.43", "O 76 (In4) 3.04 -2.29 -1.92 -1.76 -2.04 0.24", "In 2 (6 O) 3.24 162 -234 -230 -247 0.51", "O 75 (Ga2) 3.29 5.26 -5.78 -5.41 -6.03 0.72", "O 136 (In2Ga) 3.53 4.90 -4.30 -4.03 4.54 0.99", "O 160 (In2Ga) 3.55 5.94 5.91 5.45 6.18 0.39", "O 144 (In4) 3.73 -2.92 -2.92 -2.81 -3.04 0.56", "O 92 (InGa2Zn) 3.81 3.52 3.56 3.38 3.62 0.65", "O 91 (GaZn2) 3.84 4.92 5.31 4.93 5.48 0.63", "O 74 (InGaZn2) 3.87 1.87 1.91 1.75 2.03 0.79", "O 152 (In3Zn) 3.91 -2.02 -2.73 -2.60 -2.86 0.49", "O 123 (In2GaZn) 3.93 2.58 3.17 3.06 3.21 0.92"]}, "run_times": ["r²SCAN ground state, with core levels and field gradients, in VASP, 2 runs (168 to 169 atoms): 808 to 1,008 s each on 16 vCPUs (AMD EPYC, Intel Xeon).", "LAK ground state, with core levels and field gradients, in VASP (169 atoms): 966 s on 16 vCPUs (AMD EPYC).", "HSE06 ground state, with core levels and field gradients, in VASP (169 atoms): 2,797 s on 16 vCPUs (Intel Xeon)."]}